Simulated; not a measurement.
{"formula": "CaCu2O2", "space_group": "I4_1/amd", "property": "lattice thermal conductivity", "of": {"temperature_K": 300}, "method": {"name": "harmonic phonons by finite displacements in r²SCAN", "program": "Our DFT code for the forces and phonopy 4.13 for the interpolation, with our own scripts for the force constants and sums", "known_error": "In our tests of r²SCAN, 11 of 136 crystals with a measured structure had an imaginary mode, and in 7 crystals whose lowest mode was at 20i to 73i cm⁻¹, VASP's lay within 9 cm⁻¹ of it."}, "notes": ["Wavevectors q are in the reciprocal axes of the conventional cell.", "The remaining notes are on the crystal's structure and ground state.", "r²SCAN binds monovalent Cu in oxides too weakly against divalent Cu and the metal, by about 0.1 eV for each Cu atom in our test against measurement. So it makes Cu₂O unstable against CuO and Cu, though the real one is stable.", "r²SCAN puts Cu's and Ag's filled d levels too high, so such a compound's gap is typically 0.8 to 1.5 eV too narrow, and can close."], "caution": "Some of these results are doubtful; see the notes after them.", "structure": {"origin_choice": 2, "cell": {"a": 5.247, "c": 9.484}, "sites": [["Ca", "4a", 0, 0.75, 0.125], ["Cu", "8d", 0, 0, 0.5], ["O", "8e", 0, 0.25, 0.1141]], "relaxed_in": "r²SCAN", "starting_structure": "a calculated one from the Materials Project"}, "values": {"conductivity_W_per_m_K": null}, "ground_state": {"method": "r²SCAN", "program": "our DFT code", "energy_above_hull_meV_per_atom": 71, "magnetic_order": "none"}, "notes_on_the_results": {"notes": ["No conductivity was calculated, since the Boltzmann equation needs every phonon to be real.", "There are imaginary modes at 1 of the 4 wavevectors that were calculated. The lowest calculated mode is 76i cm⁻¹ at the zone-boundary point q = (0, 0, 1). It has 86% of its kinetic energy on O and 12% on Ca, and moves the atoms mostly perpendicular to c. O moves furthest. So the crystal would distort at 0 K, unless zero-point motion prevents it. Heat can make such a structure stable, which harmonic phonons can't show."]}, "run_times": {"this_property": ["Our DFT code, r²SCAN single point, 9 runs (10 atoms, 6×6×6 k-mesh): 18 to 50 s each on 4 vCPUs (AMD EPYC), summing to 5.2 min.", "Our DFT code, r²SCAN single point, 18 runs (20 atoms, 108 k-points): 12 to 23 s each on 16 vCPUs (AMD EPYC), summing to 5.2 min.", "Our DFT code, r²SCAN DFPT permittivity and Born charges with their ground state (10 atoms, 5×5×5 k-mesh, further k-points of its own for the field's response): 19 s on 16 vCPUs (AMD EPYC).", "phonopy, phonon spectrum and thermal properties from given force constants (10 atoms): 3 s on 4 vCPUs (AMD EPYC).", "phonopy, phonon density of states from given force constants (10 atoms): 2 s on 4 vCPUs (AMD EPYC).", "Together these used 1.8 vCPU-hours."]}}